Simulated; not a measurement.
{"formula": "MnVSb2O8", "space_group": "Cmmm", "property": "altermagnetism and spin splitting", "method": {"name": "r²SCAN+U (U = 1.7 eV on Mn and 1 eV on V)", "program": "dft", "known_error": "Its classing of a given order agreed with a second analysis for all 137 antiferromagnets in our tests, so it is as sure as the calculated order and structure."}, "notes": ["These values belong to the calculated collinear order, which may well not be the real one, and another order would have others.", "The values leave out spin–orbit coupling.", "The remaining notes are on the crystal's structure and ground state.", "In our tests on oxides, the gap in r²SCAN with a U missed measured ones by 0.5 eV on average, and was about as often too wide as too narrow.", "r²SCAN+U can choose the wrong magnetic order, or give one to a crystal that really has none."], "structure": {"cell": {"a": 6.448, "b": 6.785, "c": 6.117}, "sites": [["Mn", "2a", 0, 0, 0], ["V", "2d", 0, 0, 0.5], ["Sb", "4l", 0, 0.5, 0.2472], ["O", "4i", 0, 0.3114, 0], ["O", "4j", 0, 0.3073, 0.5], ["O", "8o", 0.1948, 0, 0.2461]], "relaxed_in": "r²SCAN+U (U = 1.7 eV on Mn and 1 eV on V)", "starting_structure": "a calculated one from the Alexandria database"}, "values": {"is_altermagnet": false, "largest_spin_moment_within_a_sphere_μB": 3.39}, "ground_state": {"method": "r²SCAN+U", "program": "dft", "energy_above_hull_meV_per_atom": 38, "magnetic_order": "antiferromagnetic"}, "notes_on_the_results": {"notes": ["In the calculated order, spins are opposed in all of the Mn–V pairs at 3.06 Å. The real crystal's pattern can be another.", "It isn't an altermagnet, since a translation takes one spin's atoms to the other's, which makes the two spins' bands the same at every k-point. None of the orders that were searched is one."]}}